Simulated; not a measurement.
{"formula": "CaFeIrGe2", "space_group": "I-4m2", "property": "magnetic ground state among collinear orders", "method": {"name": "r²SCAN", "program": "dft", "known_error": "On metals of V to Ni other than oxides and halides in our tests, it told rightly whether a magnet has a net moment or is an antiferromagnet in 82 of 96, made strong magnets' net moments 14% too large on average, and gave moments to 13 of 22 that have no magnetic order. Its competing phases and elements may have used any of our builds. Put on one zero, their energies agreed within 0.13 meV per atom in nine of ten, but about one magnetic run in fifty ended in another state."}, "notes": ["The moments are spins alone, and a site's is that within a sphere whose radius is about 0.4 of its atom's shortest bond.", "The values with spin–orbit coupling rest on a further run, with no atom moved and the spins started along c. All the others leave it out.", "r²SCAN puts the magnetic metals Cr, Fe and Co too low in energy beside many of their compounds, so one that has been made can seem unstable, most of all where that element is among its competing phases.", "Plain r²SCAN's moments in the antiferromagnetic metals that we tested were about right where the measured ones are large, but 1 to 2 μB too high where those are about 2 μB or less. Plain r²SCAN also gives moments, small or large, to many metals that have no magnetic order."], "caution": "Some of these results are doubtful; see the notes after them.", "values": {"magnetic_order": "antiferromagnetic", "kind_of_order_is_decided_in_this_method": true, "net_moment_μB_per_formula_unit": 0.0, "site_moments_μB": {"Fe": [2.67, -2.67], "Ge": [0.05, -0.05, 0.0]}, "with_spin_orbit": {"sizes_of_spin_moments_μB": {"Fe": 2.66}}, "without_it_on_the_same_k_points": {"sizes_of_spin_moments_μB": {"Fe": 2.67}}, "list_of_orders": [{"order": "the ground state's order (spins opposed in half of the Fe–Fe pairs at 4.05 Å and half at 6.08 Å)", "energy_meV_per_magnetic_atom": -98}, {"order": "spins opposed in all of the Fe–Fe pairs at 4.05 Å and half at 6.08 Å", "energy_meV_per_magnetic_atom": -47}, {"order": "parallel spins", "energy_meV_per_magnetic_atom": 0}, {"order": "spins opposed in none of the Fe–Fe pairs at 4.05 Å and all at 6.08 Å", "energy_meV_per_magnetic_atom": 25}]}, "structure": {"cell": {"a": 4.037, "c": 10.724}, "sites": [["Ca", "2a", 0, 0, 0], ["Fe", "2c", 0, 0.5, 0.25], ["Ir", "2d", 0, 0.5, 0.75], ["Ge", "4e", 0, 0, 0.3796]], "relaxed_in": "r²SCAN", "starting_structure": "a calculated one from the Alexandria database"}, "ground_state": {"method": "r²SCAN", "program": "dft", "energy_above_hull_meV_per_atom": 36}, "notes_on_the_results": {"notes": ["By their coarse meshes of k-points, the list's energies can be several meV off.", "Spins are opposed in half of the Fe–Fe pairs at 4.04 Å and in all at 5.71 Å. The spins form alternating (101) layers, 3.8 Å apart.", "This is the lowest state found from five collinear starts. The list's distances and energies, per Fe, are from rougher runs with fewer k-points, on the structure relaxed from parallel spins. With the two compared states relaxed and with the full k-points, this state lies 105 meV per Fe below parallel spins. The list leaves out the state without moments, which lies at +614.", "In its magnetic order, a distortion strains the crystal by up to 0.8% and shifts atoms by up to 0.02 Å, which is averaged out in the structure that is given."]}}